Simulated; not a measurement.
{"formula": "Tl2BaCeF8", "space_group": "Pmmm", "property": "refractive index and optical absorption", "method": {"name": "r²SCAN by independent particles, moved to HSE06's gap, without excitons, local fields, phonons or spin–orbit coupling", "program": "dft", "known_error": "In our tests on 54 crystals with direct gaps over 1.2 eV, it missed the refractive index measured below the gap by 3% on average, while Abbe numbers were about a quarter too high, and absorption near the edge was often only half the measured."}, "notes": ["If p, d or f levels of Tl form a band edge, spin–orbit coupling mixes them, which can brighten a weak or forbidden transition, though not one that parity forbids, and can shrink the spread between polarisations. r²SCAN misplaces the f levels of Ce, so the transitions from or to them are unreliable.", "The onsets share the error of HSE06's gap. In our three tests on gaps that end in an empty f level, HSE06 without spin–orbit coupling lay 0 to 1.1 eV above the measured optical gap.", "In our tests on five halides of Tl or Pb, HSE06's gap with the coupling was 0.4 to 1.0 eV narrower than the measured one.", "Coordinates of k are in the reciprocal axes of the conventional cell.", "The remaining notes are on the crystal's structure and ground state.", "Without spin–orbit coupling, the gap in r²SCAN of a halide of Tl or Pb is typically about 10% too narrow."], "caution": "Some of these results are doubtful; see the notes after them.", "structure": {"cell": {"a": 4.08, "b": 6.609, "c": 8.391}, "sites": [["Tl", "2q", 0, 0, 0.2472], ["Ba", "1f", 0.5, 0.5, 0], ["Ce", "1h", 0.5, 0.5, 0.5], ["F", "2m", 0, 0.2543, 0], ["F", "2n", 0, 0.3155, 0.5], ["F", "4v", 0.5, 0.2998, 0.2886]], "relaxed_in": "r²SCAN", "starting_structure": "a calculated one from the Alexandria database"}, "values": {"refractive_index_at_long_wavelengths": 1.77, "electronic_permittivity": 3.15, "refractive_index_at_589_nm": 1.93, "refractive_index_at_589_nm_by_polarisation": {"along a": 1.88, "along b": 2.02, "along c": 1.9}, "birefringence_at_long_wavelengths": 0.055, "birefringence_at_589_nm": 0.147, "abbe_number": null, "onset_of_direct_absorption_at_1_per_μm_eV": 2.3, "onset_above_band_gap_eV": 0.18, "onset_of_direct_absorption_at_10_per_μm_eV": 2.44, "direct_absorption_at_589_nm_per_μm": 0, "efficiency_of_an_ideal_solar_cell_0.5_μm_thick_by_direct_absorption_percent": 14.4}, "ground_state": {"method": "r²SCAN", "program": "dft", "energy_above_hull_meV_per_atom": 25, "magnetic_order": "none"}, "notes_on_the_results": {"notes": ["Every transition is moved up by 1.01 eV, which makes the least direct gap 2.12 eV, as in HSE06. That is also its band gap.", "The transition across r²SCAN's least direct gap, at the zone-boundary point k = (0.5, 0.5, 0.5), is forbidden or nearly so: its Kane energy 2|p|²/m is under 0.01 eV. No transition at that point up to 3.0 eV higher has a mean Kane energy of 1 eV.", "Some polarisation reaches 1 per μm at 2.27 eV, and at 2.36 eV all of them do, a spread of 0.09 eV. By axis, it is first reached at 2.27 eV along a, 2.36 eV along b and 2.34 eV along c.", "Up to 9 eV, the mean ε₂, smoothed by 0.1 eV, has peaks of 1.8 at 2.6 eV, 1.1 at 4.8 eV, 2.2 at 6.9 eV and 2.8 at 8.9 eV.", "The mean index rises by 0.0152 from 656 to 486 nm, for an Abbe number of 61.6, which doesn't count, since the crystal absorbs at or near those wavelengths.", "Sunlight (AM1.5G) offers 12.2 mA/cm² above the band gap of 2.12 eV, of which a film 500 nm thick on a mirror, with no reflection at its front, absorbs 8.6. With only the radiative loss of a perfect absorber with that gap, a film's efficiency would be 14.4%.", "Spin–orbit coupling, which is left out, narrows the least direct gap by 0.10 eV, and may move the onsets by as much. The absorption at 589 nm could then be much stronger."]}, "run_times": {"this_property": ["HSE06 single point with band energies (12 atoms, 72 k-points, bands at 4 k-points): 61 s on 16 vCPUs (AMD EPYC).", "r²SCAN single point with independent-particle optics (12 atoms, 90 k-points, 45-point k-mesh for the optics, 114 bands, k·p interpolation between the k-points): 46 s on 4 vCPUs (AMD EPYC).", "r²SCAN single point with independent-particle optics (12 atoms, 90 k-points, 1 k-point for the optics, 34 empty bands): 30 s on 4 vCPUs (Intel Xeon).", "Together these used 21 vCPU-minutes."]}}